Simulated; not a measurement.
{"formula": "CaMnO2", "space_group": "Fd-3m", "property": "effective masses", "method": {"name": "r²SCAN+U without spin–orbit coupling or phonons, as the bare bands' conductivity masses, averaged over each edge's carriers at 300 K", "program": "The DFT code and BoltzTraP2 26.3.1", "known_error": "We have no test on magnets, whose masses depend strongly on the functional and the U."}, "notes": ["The distance to the next band is the least at one k-point, among the states within 0.1 eV of the edge.", "The masses are averaged over magnetic domains.", "The moments are held in their order, which a real crystal may have lost at 300 K. Another order, even of nearly the same energy, can halve or double a heavy mass.", "These masses can depend strongly on the U, and with the same U two codes differed by a quarter in one of our tests. Real carriers in such a crystal may hop as small polarons, which are left out.", "The remaining notes are on the crystal's structure and ground state.", "In our tests on oxides of divalent Mn or Ni, the gap in r²SCAN with a U was mostly too narrow, by up to 1.8 eV.", "r²SCAN+U can choose the wrong magnetic order, or give one to a crystal that really has none."], "structure": {"origin_choice": 2, "cell": {"a": 9.235}, "sites": [["Ca", "16c", 0, 0, 0], ["Mn", "16d", 0.5, 0.5, 0.5], ["O", "32e", 0.2543, 0.2543, 0.2543]], "relaxed_in": "r²SCAN+U (U = 1.7 eV on Mn)", "starting_structure": "a calculated one from the Materials Project"}, "values": {"electron_mass_mₑ": 0.39, "electron_density_of_states_mass_mₑ": 0.38, "effective_density_of_conduction_states_at_300_K_per_cm3": 5.8e+18, "distance_to_the_next_conduction_band_of_its_spin_eV": 0.19, "hole_mass_mₑ": 2.3, "hole_density_of_states_mass_mₑ": 8.8, "effective_density_of_valence_states_at_300_K_per_cm3": 6.5e+20, "distance_to_the_next_valence_band_of_its_spin_eV": 0.0}, "ground_state": {"method": "r²SCAN+U", "program": "dft", "energy_above_hull_meV_per_atom": 24, "magnetic_order": "antiferromagnetic"}, "notes_on_the_results": {"notes": ["Two bands of one spin meet at the valence top, to within 5 meV.", "The magnetic cell is twice as large as the crystal's primitive cell. That folds the bands, so the next band can be the same one, brought from another wavevector."]}, "run_times": {"this_property": ["r²SCAN+U single point with band energies, 8 runs (32 atoms, 108 k-points, spin-polarised): from 39 s (bands at 19 k-points) to 4.0 min (bands at 160 k-points) on 16 vCPUs (AMD EPYC), summing to 21 min.", "BoltzTraP2, band interpolation and Boltzmann transport (32 atoms, 24 bands, 400 irreducible k-points): 17 s on 4 vCPUs (AMD EPYC).", "Together these used 5.6 vCPU-hours."]}}